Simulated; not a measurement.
{"formula": "Bi3GaSb2O11", "space_group": "Pc", "property": "refractive index and optical absorption", "method": {"name": "r²SCAN with spin–orbit coupling, by independent particles, with the shift that would give HSE06's gap without the coupling, and without excitons, local fields or phonons", "program": "dft", "known_error": "In our tests it missed 15 measured gaps of compounds of Tl, Pb or Bi by 0.4 eV on average, mostly too low, and eight refractive indices were 4% too high."}, "notes": ["Each transition is smeared by 0.1 eV, which limits how well an onset is placed.", "The remaining notes are on the crystal's structure and ground state.", "With spin–orbit coupling a gap in r²SCAN is usually too narrow, so it needn't be nearer the real one than the gap without."], "caution": "The crystal's structure or ground state is in some doubt; see the notes after the results.", "structure": {"cell": {"a": 9.49, "b": 9.54, "c": 13.471, "beta": 134.91}, "sites": [["Bi", "2a", 0, 0.012, 0], ["Bi", "2a", 0.0296, 0.3607, 0.6136], ["Bi", "2a", 0.223, 0.0895, 0.857], ["Bi", "2a", 0.4808, 0.4886, 0.4809], ["Bi", "2a", 0.7024, 0.1404, 0.6101], ["Bi", "2a", 1.0013, 0.3987, 0.8577], ["Ga", "2a", 0.1554, 0.2568, 0.2384], ["Ga", "2a", 0.326, 0.2487, 0.5684], ["Sb", "2a", 0.4877, 0.4091, 0.2313], ["Sb", "2a", 0.4867, 0.0919, 0.2308], ["Sb", "2a", 0.644, 0.2511, 0.8855], ["Sb", "2a", 0.8448, 0.2458, 0.238], ["O", "2a", 0.0397, 0.2455, 0.4465], ["O", "2a", 0.2013, 0.3478, 0.8376], ["O", "2a", 0.2712, 0.0917, 0.2256], ["O", "2a", 0.2862, 0.4166, 0.2388], ["O", "2a", 0.3204, 0.036, 0.5694], ["O", "2a", 0.3369, 0.4639, 0.5695], ["O", "2a", 0.3497, 0.2508, 0.0949], ["O", "2a", 0.3484, 0.2568, 0.7274], ["O", "2a", 0.3729, 0.2608, 0.4486], ["O", "2a", 0.6308, 0.2501, 0.0261], ["O", "2a", 0.626, 0.2498, 0.3684], ["O", "2a", 0.6234, 0.2436, 0.7268], ["O", "2a", 0.6549, 0.4606, 0.8913], ["O", "2a", 0.6481, 0.0393, 0.8896], ["O", "2a", 0.6964, 0.4058, 0.2275], ["O", "2a", 0.7005, 0.0883, 0.2324], ["O", "2a", 0.7889, 0.356, 0.6312], ["O", "2a", 0.9368, 0.2401, 0.0249], ["O", "2a", 0.9885, 0.141, 0.6323], ["O", "2a", 0.9857, 0.1533, 0.837], ["O", "2a", 1.0124, 0.1105, 0.2471], ["O", "2a", 1.0001, 0.3906, 0.2459]], "relaxed_in": "r²SCAN", "starting_structure": "a calculated one from the Materials Project"}, "values": {"refractive_index_at_long_wavelengths": 2.25, "electronic_permittivity": 5.05, "refractive_index_at_589_nm": 2.32, "refractive_index_at_589_nm_by_polarisation": {"nearly perpendicular to the ab plane": 2.31, "at 10° from a": 2.33, "along b": 2.33}, "birefringence_at_long_wavelengths": 0.012, "birefringence_at_589_nm": 0.015, "abbe_number": 22, "onset_of_direct_absorption_at_1_per_μm_eV": 3.99, "onset_above_band_gap_eV": 0.08, "onset_of_direct_absorption_at_10_per_μm_eV": 4.44, "direct_absorption_at_589_nm_per_μm": 0, "efficiency_of_an_ideal_solar_cell_0.5_μm_thick_by_direct_absorption_percent": 0.0}, "ground_state": {"method": "r²SCAN", "program": "dft", "energy_above_hull_meV_per_atom": 0, "magnetic_order": "none"}, "notes_on_the_results": {"notes": ["Every transition is moved up by 0.81 eV, which without the coupling would make the least direct gap 4.32 eV, as in HSE06. The coupling narrows r²SCAN's least direct gap by 0.39 eV, to 3.13 eV, which the shift makes 3.94 eV. It narrows r²SCAN's band gap by 0.34 eV, and the same change turns the 4.25 eV in HSE06 into 3.91 eV.", "The polarisations' onsets lie close together: their spread, from where one reaches 1 per μm to where all do, is 0.03 eV.", "Up to 11 eV, the mean ε₂, smoothed by 0.1 eV, has peaks of 5.8 at 6.1 eV and 5.5 at 7.6 eV.", "Without the coupling, by the same functional and shift, absorption would reach 1 per μm at 4.33 eV, which is 0.08 eV above its band gap of 4.25 eV; the index at 589 nm would be 2.27; the Abbe number would be 27.0; a film's efficiency would be 0.0%.", "The remaining notes are on the crystal's structure and ground state.", "The ground state's band edges weren't searched for again with spin–orbit coupling, so its gap with that may be too wide.", "Without spin–orbit coupling, a wide gap in r²SCAN of an oxide of Bi is typically within about 10% of the measured edge of absorption."]}, "run_times": {"this_property": ["r²SCAN single point (68 atoms, 16 k-points): 29 s on 16 vCPUs (Intel Xeon).", "HSE06 single point with band energies (68 atoms, 8 k-points, bands at 8 k-points): 93 s on 32 vCPUs (AMD EPYC).", "r²SCAN+SOC single point with band energies (68 atoms, 16 k-points, with a search for the band edges over many further k-points): 3.8 min on 16 vCPUs (Intel Xeon).", "r²SCAN+SOC single point with independent-particle optics (68 atoms, 16 k-points, 128-point k-mesh for the optics, 996 bands): 58 min on 16 vCPUs (Intel Xeon).", "r²SCAN single point with independent-particle optics, 2 runs (68 atoms, 498 bands): 3.3 min (3×3×3 k-mesh, k·p interpolation between the k-points) and 4.2 min (16 k-points, 128-point k-mesh for the optics) on 16 vCPUs (Intel Xeon).", "Together these used 19 vCPU-hours."]}}